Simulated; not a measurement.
{"formula": "GaPO4", "space_group": "Cc", "property": "effective masses", "method": {"name": "r²SCAN without spin–orbit coupling or phonons, as the bare bands' conductivity masses, averaged over each edge's carriers at 300 K", "program": "The DFT code and BoltzTraP2 26.3.1", "known_error": "We have no test on bands as narrow as its holes', whose masses depend strongly on the functional, and whose real carriers often hop as small polarons, while in our tests the electrons' masses of 12 semiconductors were 8% off HSE06's."}, "notes": ["A carrier's mass is the harmonic mean over directions.", "The distance to the next band is the least at one k-point, among the states within 0.1 eV of the edge.", "Coordinates of k are in the reciprocal axes of the conventional cell.", "The remaining notes are on the crystal's structure and ground state.", "The gap in r²SCAN is typically 20 to 30% too narrow, by our tests."], "caution": "The crystal's structure or ground state is in some doubt; see the notes after the results.", "values": {"electron_mass_mₑ": 0.51, "electron_masses_by_direction_mₑ": {"at 16° from [101]": 0.48, "at 12° from [10−1]": 0.52, "along b": 0.54}, "electron_density_of_states_mass_mₑ": 0.5, "effective_density_of_conduction_states_at_300_K_per_cm3": 9e+18, "conduction_bottom_at": "Γ", "distance_to_the_next_conduction_band_eV": 2.61, "hole_mass_mₑ": 8.7, "hole_masses_by_direction_mₑ": {"at 5° from [10−1]": 5.6, "along b": 9.9, "at 21° from the normal to the bc plane": 16}, "hole_density_of_states_mass_mₑ": 18, "effective_density_of_valence_states_at_300_K_per_cm3": 1.9e+21, "valence_top_at": "zone-boundary point k = (0.5, 0.5, 0)", "distance_to_the_next_valence_band_eV": 0.0}, "structure": {"cell": {"a": 4.814, "b": 8.965, "c": 7.799, "beta": 107.48}, "sites": [["Ga", "4a", 0, 0.1561, 0], ["P", "4a", 0.1256, 0.4077, 0.7485], ["O", "4a", 0.1059, 0.3306, 0.9193], ["O", "4a", 0.2853, 0.3049, 0.6514], ["O", "4a", 0.2938, 0.4459, 0.3008], ["O", "4a", 0.323, 0.0527, 0.1234]], "relaxed_in": "r²SCAN", "starting_structure": "a calculated one from the Alexandria database"}, "ground_state": {"method": "r²SCAN", "program": "dft", "energy_above_hull_meV_per_atom": 18, "magnetic_order": "none"}, "notes_on_the_results": {"notes": ["The remaining notes are on the crystal's structure and ground state.", "The crystal lies 18 meV per atom above another structure of this formula, a measured one (COD 1518035) in space group P3_121."]}, "run_times": {"this_property": ["r²SCAN single point with band energies, 5 runs (12 atoms, 75 k-points): from 9 s (bands at 98 k-points) to 12 s (bands at 320 k-points) on 16 vCPUs (AMD EPYC), summing to 51 s.", "r²SCAN single point with band energies (12 atoms, 75 k-points, bands at 1 k-point): 13 s on 4 vCPUs (AMD EPYC).", "BoltzTraP2, band interpolation and Boltzmann transport (12 atoms, 6 bands, 598 irreducible k-points): 8 s on 4 vCPUs (AMD EPYC).", "Together these used 15 vCPU-minutes."]}}